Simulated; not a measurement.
{"formula": "Ag12Zn3In", "space_group": "P4/mmm", "property": "plasma frequency and Fermi velocity", "method": {"name": "r²SCAN", "program": "The DFT code and BoltzTraP2 26.3.1", "known_error": "In our tests on 28 metals, its plasma frequencies missed the measured ones by 13% in the median and were mostly too high, most of all in the magnets Fe and FeSn, at 1.7 and 2.6 times the measured."}, "notes": ["BoltzTraP2 interpolated the bands from 3312 irreducible k-points. The sums over the Fermi surface are at 300 K, without spin–orbit coupling. The plasma frequency is Drude's, unscreened. All electrons are taken to have one mean free path λ, which isn't calculated. Correlations that make electrons heavier are left out."], "values": {"plasma_frequency_eV": 7.5, "rms_fermi_velocity_1e5_m_per_s": 11.6, "resistivity_times_mean_free_path_1e-16_ohm_m2": 10.6, "lowest_plasma_frequency_eV": 7.04, "highest_plasma_frequency_eV": 7.72, "resistivity_times_mean_free_path_along_best_axis_1e-16_ohm_m2": 10.0, "resistivity_times_mean_free_path_along_worst_axis_1e-16_ohm_m2": 12.0}, "structure": {"cell": {"a": 4.096, "c": 16.161}, "sites": [["Ag", "1a", 0, 0, 0], ["Ag", "1b", 0, 0, 0.5], ["Ag", "2g", 0, 0, 0.244], ["Ag", "4i", 0, 0.5, 0.1219], ["Ag", "4i", 0, 0.5, 0.3665], ["Zn", "1c", 0.5, 0.5, 0], ["Zn", "2h", 0.5, 0.5, 0.2444], ["In", "1d", 0.5, 0.5, 0.5]], "relaxed_in": "r²SCAN", "starting_structure": "a calculated one from the Alexandria database"}, "ground_state": {"method": "r²SCAN", "program": "dft", "energy_above_hull_meV_per_atom": 19, "magnetic_order": "none"}, "notes_on_the_results": {"notes": ["The plasma frequency is 7.72 eV in the ab plane and 7.04 along c, with a root mean square of 7.50. On their own k-mesh, these sums have 0.27 states per eV and atom at the Fermi level.", "The resistivity times λ is 10.0 × 10⁻¹⁶ Ω m² in the ab plane and 12.0 along c, with a harmonic mean of 10.6."]}, "run_times": {"this_property": ["r²SCAN single point with band energies, 18 runs (16 atoms, 196 k-points): from 10 s (bands at 40 k-points) to 75 s (bands at 320 k-points) on 16 vCPUs, summing to 11 min.", "BoltzTraP2, band interpolation and Boltzmann transport, 5 runs (16 atoms, 10 bands): from 17 s (40 irreducible k-points) to 27 s (1,248 irreducible k-points) on 4 vCPUs (Intel Xeon), summing to 1.8 min.", "BoltzTraP2, band interpolation and Boltzmann transport (16 atoms, 10 bands, 3,312 irreducible k-points): 73 s on 32 vCPUs (AMD EPYC).", "Together these used 3.7 vCPU-hours."]}}